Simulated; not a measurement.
{"formula": "LiTi2Br8", "space_group": "C2/m", "property": "relaxed structure and formation energy", "method": {"name": "r²SCAN+U+rVV10 (U = 1.4 eV on Ti)", "program": "dft", "known_error": "On oxides and halides with a U in our tests, it missed measured formation enthalpies by 0.03 eV per atom and volumes by 2% on average. Its competing phases and elements may have used any of our builds. Put on one zero, their energies agreed within 0.13 meV per atom in nine of ten, but about one magnetic run in fifty ended in another state."}, "notes": ["The hull is built from a list of measured and predicted phases of these elements, in the same method. Most of those were relaxed by a learned potential and then loosely by DFT, which in a few left the potential's cell as it was.", "The energies of the metals with a U, and of O₂, F₂ and Cl₂, each have a shift that is fitted to measured formation enthalpies.", "The states at the Fermi level are averaged over about 0.1 eV.", "A label such as Br1 counts that element's sites, in the structure's order.", "The formation energy is relative to bcc Li, Ti's fitted energy and solid Br₂.", "Our list of phases has no other structure of this formula, so none was compared.", "r²SCAN+U+rVV10 can choose the wrong magnetic order, or give one to a crystal that really has none.", "A U can give moments to a compound with one d electron that really has none, as it does the metal SrVO₃, and VO₂, whose ions really pair."], "caution": "Some of these results are doubtful; see the notes after them.", "structure": {"cell": {"a": 13.584, "b": 7.982, "c": 6.45, "beta": 90.99}, "sites": [["Li", "2a", 0, 0, 0], ["Ti", "4i", 0.1748, 0, 0.6304], ["Br", "4i", 0.167, 0, 0.2619], ["Br", "4i", 0.3392, 0, 0.7478], ["Br", "8j", 0.0874, 0.2358, 0.7629]], "relaxed_in": "r²SCAN+U+rVV10 (U = 1.4 eV on Ti)", "before_relaxation": {"source": "a calculated one from the Alexandria database", "space_group": "C2/m", "cell": {"a": 12.613, "b": 10.693, "c": 6.75, "beta": 90.74}, "sites": [["Li", "2a", 0, 0, 0], ["Ti", "4i", 0.2001, 0, 0.6549], ["Br", "4i", 0.1838, 0, 0.3038], ["Br", "4i", 0.3781, 0, 0.7613], ["Br", "8j", 0.1074, 0.1751, 0.7928]]}}, "values": {"formation_energy_eV_per_atom": -1.287, "energy_above_hull_meV_per_atom": 117, "band_gap_eV": 0.0, "states_at_fermi_level_per_eV_per_atom": 0.46, "unenhanced_sommerfeld_coefficient_mJ_per_K2_per_mol_of_atoms": 1.09, "density_g_per_cm3": 3.52, "volume_Å3_per_atom": 31.79, "magnetic_order": "ferromagnetic", "kind_of_order_is_decided_in_this_method": false, "net_moment_μB_per_formula_unit": 1.0, "dimensions_of_bonding": 1, "is_polar": false, "nearest_neighbours_Å": {"Ti–Br": 2.34, "Li–Br": 2.71}, "neighbours": {"Li": "6 Br (4 at 2.71 and 2 at 2.81 Å) [LiBr₆ octahedron]", "Ti": "4 Br (1 at 2.34, 1 at 2.38 and 2 at 2.39 Å) [TiBr₄ tetrahedron, angles 104 to 111°]", "Br1": "1 Ti at 2.38 Å and 1 Li at 2.81 Å", "Br2": "1 Ti at 2.34 Å", "Br3": "1 Ti at 2.39 Å and 1 Li at 2.71 Å"}, "shortest_distances_of_other_pairs_Å": {"Li–Ti": 3.39}, "lowest_mixture_of_other_formulas": [{"formula": "TiBr4", "space_group": "C2/c", "share_of_atoms": 0.455, "formation_energy_eV_per_atom": -1.248, "structure_is_by_analogy": true}, {"formula": "TiBr3", "space_group": "P-1", "share_of_atoms": 0.364, "formation_energy_eV_per_atom": -1.432, "structure_is_from": "the Materials Project"}, {"formula": "LiBr", "space_group": "Fm-3m", "share_of_atoms": 0.182, "formation_energy_eV_per_atom": -1.736, "structure_is_from": "the Materials Project"}], "energy_above_that_mixture_meV_per_atom": 117}, "notes_on_the_results": {"notes": ["DFT reaches this structure both by itself and after a learned potential has taken the relaxation's first steps. No distortion of lower symmetry was looked for, except any that an order of spins or orbitals brings, so the crystal may be unstable against one.", "The crystal's relaxation moved far from the starting structure.", "Through its 6 Br, Li shares edges with 2 Ti, and corners with 2 Ti. Through its 4 Br, Ti shares an edge with 1 Li, and a corner with 1 Li.", "The strongest bonds, judged by their lengths, form chains, and the shortest contact between those is Br–Br at 3.91 Å.", "The TiBr₄ in the mixture lies 12 meV per atom below a measured form, which is in space group Pa-3 (COD 1535632).", "The magnetic order is undecided, since the lowest states are too close to rank with confidence.", "Occupations of the d shells' natural orbitals, out of 1 for each spin, with U = 1.4 eV on Ti: Ti, majority 0.63, 0.27, 0.25, 0.24, 0.18 and minority 0.23 × 2, 0.22, 0.15, 0.12.", "The electrons with a U may settle in several states, and this is the lowest that a search found in this cell.", "Its Fermi level lies about 0.2 eV above a gap of about 1.9 eV, with 1 electron between them for every 11 atoms, and about 0.2 eV below a gap of about 0.6 eV, with 1 hole between them for every 11 atoms.", "The crystal comes out as a metal with its U, which suits insulators: a U favours moments, and an order of charges or orbitals that would open a gap can be missed."]}, "run_times": {"relaxation_and_ground_state": ["The learned potential PET-MAD, first guess at the structure, which DFT may not use (11 atoms): 11 s on 4 vCPUs (Intel Xeon).", "r²SCAN+U+rVV10 single point, 7 runs (11 atoms): from 10 s (18 k-points, spin-polarised, light settings) to 24 s (24 k-points, spin-polarised) on 4 vCPUs (Intel Xeon), summing to 2.0 min.", "r²SCAN+U+rVV10 single point, 23 runs (spin-polarised, light settings): from 5 s (11 atoms, 50 k-points) to 30 s (22 atoms, 30 k-points) on 16 vCPUs (Intel Xeon), summing to 5.0 min.", "r²SCAN+U+rVV10 search for the lowest filling of the orbitals, 3 runs (11 atoms, 9 k-points, spin-polarised, light settings): 20 s to 3.6 min each on 4 vCPUs (Intel Xeon), summing to 7.0 min.", "r²SCAN+U+rVV10 relaxation, 6 runs (spin-polarised): from 10 s (11 atoms, 48 k-points, 2 steps) to 4.4 min (22 atoms, 128 k-points, 4 steps) on 16 vCPUs (Intel Xeon), summing to 6.4 min.", "r²SCAN+U+rVV10 single point (44 atoms, 20 k-points, spin-polarised, light settings): 1.7 min on 16 vCPUs (Intel Xeon).", "r²SCAN+U+rVV10 single point with band energies, 3 runs (11 atoms, 256 k-points, spin-polarised): from 27 s (bands at 30 k-points) to 53 s (bands at 63 k-points) on 16 vCPUs (Intel Xeon), summing to 2.1 min.", "Together these used 4.7 vCPU-hours."]}}